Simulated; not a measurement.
{"formula": "NaYCd2O4", "space_group": "I4/mmm", "property": "refractive index and optical absorption", "method": {"name": "r²SCAN by independent particles, moved to HSE06's gap, without excitons, local fields, phonons or spin–orbit coupling", "program": "dft", "known_error": "In our tests on 54 crystals with direct gaps over 1.2 eV, it missed the refractive index measured below the gap by 3% on average, while Abbe numbers were about a quarter too high, and absorption near the edge was often only half the measured."}, "notes": ["The onsets share the error of HSE06's gap. In our tests on 31 oxides and halides of Zn, Cd, Ga, In, Ge, Sn or Sb, HSE06's gap was nearly always narrower than the measured one, by 0.55 eV on average.", "The remaining notes are on the crystal's structure and ground state.", "The gap of an oxide of Zn, Cd, In or tetravalent Sn in r²SCAN is often half the real one."], "caution": "Some of these results are doubtful; see the notes after them.", "values": {"refractive_index_at_long_wavelengths": 2.04, "electronic_permittivity": 4.16, "refractive_index_at_589_nm": 2.11, "refractive_index_at_589_nm_by_polarisation": {"across c": 2.1, "along c": 2.13}, "birefringence_at_long_wavelengths": 0.022, "birefringence_at_589_nm": 0.029, "abbe_number": null, "onset_of_direct_absorption_at_1_per_μm_eV": 2.95, "onset_above_band_gap_eV": 0.99, "onset_of_direct_absorption_at_10_per_μm_eV": 4.17, "direct_absorption_at_589_nm_per_μm": 0, "efficiency_of_an_ideal_solar_cell_0.5_μm_thick_by_direct_absorption_percent": 3.2}, "structure": {"cell": {"a": 4.662, "c": 9.61}, "sites": [["Na", "2a", 0, 0, 0], ["Y", "2b", 0, 0, 0.5], ["Cd", "4d", 0, 0.5, 0.25], ["O", "4c", 0, 0.5, 0], ["O", "4e", 0, 0, 0.2639]], "relaxed_in": "r²SCAN", "starting_structure": "a calculated one from the Alexandria database"}, "ground_state": {"method": "r²SCAN", "program": "dft", "energy_above_hull_meV_per_atom": 18, "magnetic_order": "none"}, "notes_on_the_results": {"notes": ["Every transition is moved up by 0.95 eV, which makes the least direct gap 2.87 eV, as in HSE06. The band gap in HSE06 is 1.96 eV, and without phonons nothing is absorbed between the two.", "The transition across r²SCAN's least direct gap, at Γ, is allowed: its Kane energy 2|p|²/m is 1.87 eV, as a mean over polarisations (2.8 across c and 0.00 along c). That is summed over the 2 transitions within about 0.03 eV of the lowest.", "Some polarisation reaches 1 per μm at 2.91 eV, and at 3.07 eV all of them do, a spread of 0.16 eV. By axis, it is first reached at 2.91 eV across c and 3.07 eV along c.", "Up to 10 eV, the mean ε₂, smoothed by 0.1 eV, has a peak of 5.9 at 8.0 eV.", "The mean index rises by 0.0650 from 656 to 486 nm, for an Abbe number of 17.1, which doesn't count, since with phonons the crystal would absorb some of that light across its indirect gap.", "Sunlight (AM1.5G) offers 15.4 mA/cm² above the band gap of 1.96 eV, of which a film 500 nm thick on a mirror, with no reflection at its front, absorbs 2.1 by direct transitions. With only the radiative loss of a perfect absorber with that gap, a film's efficiency would be 3.2%. With so indirect a gap a real film also absorbs with a phonon's help, as silicon does, and could be far more efficient."]}, "run_times": {"this_property": ["HSE06 single point with band energies (8 atoms, 147 k-points, bands at 4 k-points): 13 s on 16 vCPUs (Intel Xeon).", "r²SCAN single point with independent-particle optics (8 atoms, 147 k-points, 71 bands, k·p interpolation between the k-points): 27 s on 4 vCPUs (Intel Xeon).", "r²SCAN single point with independent-particle optics (8 atoms, 147 k-points, 1 k-point for the optics, 17 empty bands): 8 s on 4 vCPUs (Intel Xeon).", "Together these used 5.8 vCPU-minutes."]}}